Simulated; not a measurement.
{"fragment": "CCHCC", "formula": "C4H", "face": "Mo(110)", "about": "Part of a network of reactions for the thermal atomic layer deposition of Mo on itself. The slab was cut from the crystal at rev-vdW-DF2's lattice (a = 3.149 Å), and is 6.7 Å thick, with its lowest 50% of atoms held. In rev-vdW-DF2's tests of this slab with Cl, CO and an adatom, a finer k-mesh than the energies' moved an energy of adsorption by up to 0.03 eV (1.5%), a wider cell (where the site was the same) by 0.02 eV (0.8%), and more held layers by 0.02 eV (0.9%), where the percentages are of those energies' mean size. ", "method": "Plane-wave PAW DFT. rev-vdW-DF2 made the structures and vibrations, from starts that learned potentials proposed, and r²SCAN+rVV10, optB88-vdW and RPBE are single points on those structures. optB88-vdW is close kin to rev-vdW-DF2, so their agreement shows little, and RPBE has no dispersion, so it binds large fragments too weakly. A star marks what is adsorbed. Each fragment is alone in its cell on a clean face, where a film that grows is crowded and rough. Energies are electronic, with no zero-point energy unless they say so. The slab is Mo64, with its lowest 32 atoms held, in a cell of 1.12 nm² by 22.5 Å, with a dipole correction. Its k-mesh is 2×2 shifted for structures and 3×3 for energies, which are extrapolated from a Gaussian smearing of 0.2 eV. Each energy had a search for lower electronic states. rev-vdW-DF2's also tested for a magnet, and the other methods have spin only where it found one. Free molecules and solids were relaxed in rev-vdW-DF2 too, in cells and meshes of their own, and each method has one cutoff for them and the slab. Atoms count as bonded within 1.22 times the sum of their covalent radii plus 0.1 Å, and hollows of different stacking aren't told apart. Wavenumbers are with the slab held still, so by the reduced mass the stretch of a bond to one of its atoms is too low, by up to about half where that atom is much the lighter.", "search": "The learned potential PET-MAD relaxed 56 starts, which were made by docking it at random sites. It then tried 32 changes to the lowest. Another learned potential relaxed 96 more starts. DFT relaxed 5 of the proposed structures.", "known_errors": ["Against 9 binding energies of H, O and small molecules on Ru, Rh and Ir, derived from measurements, the mean absolute error was 0.33 eV (29% of the mean size) in rev-vdW-DF2, 0.49 (43%) in r²SCAN+rVV10, 0.33 (29%) in optB88-vdW and 0.29 (25%) in RPBE. In rev-vdW-DF2, all of them were too strong. RPBE's error is mostly that of NH₃ and two alkanes, which it binds too weakly or not at all. In rev-vdW-DF2, 7 differences between them of over 0.2 eV (0.61 on average) were 25% off, and 100% had the right sign. So rev-vdW-DF2 missed our pass mark (0.2 eV and 25%, with differences under 50% off and 85% right in sign). Trends between faces are barely tested. No measured case had a halogen, a precursor or a large ligand, or was on Mo or a compound.", "A random 75 early fragments were searched again, about three times as hard and from another seed. In rev-vdW-DF2 that found a state over 0.1 eV lower (3% of a mean formation energy) in 6 of them, by at most 0.8 eV. The larger ones among them had had about 50 to 65 starts on PET-MAD, where later ones have 112."], "first_starts_that_became_something_else_on_PET-MAD": {"cyclo[C(C)CCH]*": 1}, "formation_energy_eV": {"reaction": "4 CH4(g) → CCHCC* + 7.5 H2(g)", "rev-vdW-DF2": 3.67, "r²SCAN+rVV10": 4.14, "optB88-vdW": 3.78, "RPBE": 4.93, "range": "1.26 eV, 31% of their mean size (0.47 eV without RPBE)", "signs": "agree"}, "in_rev-vdW-DF2": {"bonded": "C to 3 Mo (×3); C to 1 Mo", "bonds_to_the_slab_Å": {"C1–Mo(s)": [2.07, 2.2, 2.21], "C2–Mo(s)": [2.2, 2.25, 2.6], "C3–Mo(s)": [2.28], "C5–Mo(s)": [2.09, 2.15, 2.16]}, "own_bonds_Å": {"C1–C2": 1.38, "C2–C3": 1.43, "C3–H4": 1.1, "C3–C5": 1.45}, "bader_charge_e": -2.01, "bader_charges_e": {"C1": -0.7, "C2": -0.51, "C3": -0.06, "H4": 0.06, "C5": -0.81}, "work_function_eV": {"clean": 4.84, "with_it": 4.81}, "d_band_centre_of_the_bonded_atoms_when_clean_eV": -0.21, "largest_move_of_a_slab_atom_Å": 0.17, "wavenumbers_cm-1": "215 270 330 362 388 410 480 518 622 782 875 1085 1205 1443 3008", "poses_and_their_eV_above_it_on_the_structures_mesh": [["C to 3 Mo (×3); C to 1 Mo", 0.0], ["C to 3 Mo (×4)", 0.07], ["C to 3 Mo (×3); C to 1 Mo", 0.1], ["C to 3 Mo (×2); C to 2 Mo; C to 1 Mo", 0.44]], "structure_Å": "C1 0.00 0.00 1.39; C2 -1.28 0.48 1.58; C3 -2.48 0.98 2.17; H4 -2.47 1.65 3.04; C5 -3.68 0.73 1.39; Mo(s) -1.34 -1.00 -0.04; Mo(s) 1.38 -0.92 0.16; Mo(s) 0.44 1.69 0.05; Mo(s) -2.34 1.72 0.02; Mo(s) -4.10 -0.86 0.10; Mo(s) -5.10 1.72 0.13"}, "run_times": ["a search for a fragment's poses with the learned potential PET-MAD (69 atoms): 102 s on 16 vCPUs (AMD EPYC).", "relaxations with a learned potential, and not DFT (69 atoms): 11 s on one shared H100.", "rev-vdW-DF2 relaxation of a slab, 6 runs (64 to 69 atoms): 29 to 100 s each on 16 vCPUs (AMD EPYC).", "rev-vdW-DF2 single point on a slab, with a search for lower electronic states, 4 runs (64 to 69 atoms): 19 to 242 s each on 16 vCPUs (AMD EPYC).", "r²SCAN+rVV10 single point on a slab, with a search for lower electronic states, 2 runs (64 to 69 atoms): 123 s each on 16 vCPUs (AMD EPYC).", "optB88-vdW single point on a slab, with a search for lower electronic states, 2 runs (64 to 69 atoms): 37 to 49 s each on 16 vCPUs (AMD EPYC).", "RPBE single point on a slab, with a search for lower electronic states, 2 runs (64 to 69 atoms): 32 to 38 s each on 16 vCPUs (AMD EPYC).", "rev-vdW-DF2 force constants of an adsorbate by finite differences in the DFT code (69 atoms): 481 s on 16 vCPUs (AMD EPYC)."]}